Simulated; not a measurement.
{"formula": "AuCl3", "space_group": "P2_1/c", "property": "the cohesive energy", "method": {"name": "diffusion Monte Carlo on cohesion, starting from the crystal as relaxed in r²SCAN+rVV10", "program": "QMCPACK 4.4.0; Quantum ESPRESSO 7.5", "as_run": ["QMCPACK calculated the energy by diffusion Monte Carlo, with the nodes of LDA's orbitals, for the structure that r²SCAN+rVV10 relaxed, and moved no atom."], "by_quantity": ["cohesive energy: diffusion Monte Carlo"], "in_general": "Fixed-node diffusion Monte Carlo on LDA's orbitals with ccECP pseudopotentials, extrapolated from two supercells and two time steps, without vibrations or spin–orbit coupling. In our tests this set-up missed twelve simple crystals' measurements without zero-point energy (Goldzak et al., 2022) by 0.05 eV per atom on average and 0.12 at most. r²SCAN's average was 0.06. This set-up missed some compounds of Ti or later groups' metals by up to 0.8. Quantum ESPRESSO gives the crystal's orbitals and size corrections, and QMCPACK its energy. The free atoms are QMCPACK's on PySCF's orbitals, or PySCF's alone for H, Li, Be, Na and Mg. Our own scripts extrapolate the energies.", "caveats": ["In our tests, compounds of Cu, Ag and Au were bound too weakly, by up to 0.6 eV for each such atom, so the cohesive energy of AuCl₃ may be up to 0.15 eV per atom too low, beyond its error.", "The error is that of the walks' statistics and of the extrapolation from two supercells to an endless crystal, with an allowance for the fixed nodes and the pseudopotentials. That allowance, 0.06 eV per atom, mostly cancels between two forms of one formula. But a run scatters by about 0.02, or about its statistical error where that is larger, and such scatter doesn't cancel."]}, "notes": ["QMCPACK calculated the energy by diffusion Monte Carlo, with the nodes of LDA's orbitals, for the structure that r²SCAN+rVV10 relaxed, and moved no atom.", "The error is that of the walks' statistics and of the extrapolation from two supercells to an endless crystal, with an allowance for the fixed nodes and the pseudopotentials. That allowance, 0.06 eV per atom, mostly cancels between two forms of one formula. But a run scatters by about 0.02, or about its statistical error where that is larger, and such scatter doesn't cancel. The statistical error is a chosen aim, which longer walks would lower."], "values": {"cohesive_energy_by_diffusion_Monte_Carlo_in_eV_per_atom": 2.02, "correction_by_diffusion_Monte_Carlo_to_the_cohesive_energy_in_eV_per_atom": null}, "structure": {"cell": {"a": 6.447, "b": 10.945, "c": 6.273, "beta": 112.12}, "sites": [["Au", "4e", 0.0301, 0.0881, 0.239], ["Cl", "4e", 0.2112, 0.661, 0.1058], ["Cl", "4e", 0.2645, 0.0042, 0.0661], ["Cl", "4e", 0.3222, 0.1709, 0.53]], "relaxed_in": "r²SCAN+rVV10", "starting_structure": "a measured one from the Crystallography Open Database"}, "notes_on_the_results": {"notes": ["Cohesive energy by diffusion Monte Carlo: 2.02 ± 0.09 eV per atom, from free atoms with the same pseudopotentials, without zero-point motion.", "r²SCAN+rVV10 itself gives 2.39 eV per atom. The difference, −0.37, doesn't count as a correction, since this set-up may have a larger error for such a compound.", "The walks were in supercells of 16 and 48 atoms at a time step of 0.025 Ha⁻¹, and in the smaller at 0.05 too. Their cohesive energies were first corrected in LDA, by −0.041 and +0.002 eV per atom for their k-points, and by −0.382 and −0.127 for their size, after Kwee, Zhang and Krakauer (2008). The extrapolation to an endless crystal then changes the larger's by +0.017, and that to no time step by −0.011. The walks' statistics alone give an error of 0.051. In our tests, compounds of Cu, Ag and Au were bound too weakly, by up to 0.6 eV for each such atom, so the cohesive energy of AuCl₃ may be up to 0.15 eV per atom too low, beyond its error."], "on_the_method": {"uncertainty_of_the_calculation": {"cohesive energy": "0.09 eV per atom"}}}, "run_times": {"this_calculation": ["Quantum ESPRESSO, LDA ground states without and with the KZK finite-size correction (16 atoms, 32 k-points, 440 Ry cutoff): 21 min on 32 vCPUs (Intel Xeon)."]}}